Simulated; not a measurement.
{"formula": "BaBe2As2", "space_group": "I4/mmm", "property": "spin–orbit splittings at the band edges", "method": {"name": "r²SCAN with spin–orbit coupling", "program": "dft", "known_error": "In our tests on 11 semiconductors with no atom heavier than tellurium, r²SCAN's split-off energies were typically 5% under the measured ones (in Carrier and Wei, arXiv:cond-mat/0403409), while its gaps are usually too narrow, and its spin splittings have had only one test against measurement (Sakano et al., arXiv:1205.3005)."}, "notes": ["The bands, and so the gap, were made self-consistent with spin–orbit coupling, with no atom moved.", "The crystal has an inversion, which with time reversal keeps every level twofold, so no band's spins are split.", "Coordinates of k are in the reciprocal axes of the conventional cell."], "caution": "The crystal's structure or ground state is in some doubt; see the notes after the results.", "structure": {"cell": {"a": 3.869, "c": 13.232}, "sites": [["Ba", "2a", 0, 0, 0], ["Be", "4d", 0, 0.5, 0.25], ["As", "4e", 0, 0, 0.349]], "relaxed_in": "r²SCAN", "starting_structure": "a calculated one from the Open Quantum Materials Database"}, "values": {"r²SCAN_gap_without_the_coupling_eV": 0.41, "r²SCAN_gap_with_the_coupling_eV": 0.29, "valence_top_at": "Γ", "conduction_bottom_at": "zone-boundary point k = (0, 0, 1)", "valence_split_off_energy_eV": 0.37, "valence_spin_splitting_meV": 0, "valence_spin_splitting_coefficient_α_eV_Å": 0, "conduction_spin_splitting_meV": 0, "conduction_spin_splitting_coefficient_α_eV_Å": 0}, "ground_state": {"method": "r²SCAN", "program": "dft", "energy_above_hull_meV_per_atom": 0, "magnetic_order": "none"}, "notes_on_the_results": {"notes": ["Without the coupling, the valence edge at Γ has three levels within 111 meV. With it, the second pair of levels there lies 60 meV lower than the first, and the third 414 meV lower. That fits one threefold level which the crystal field has split, with a split-off energy of 372 meV, though the levels' orbitals weren't examined.", "Without the coupling, the conduction edge isn't a threefold level that lies clear of the other bands, so it gets no split-off energy.", "The remaining notes are on the crystal's structure and ground state.", "In r²SCAN, a gap as narrow as this crystal's is often half the real one, or less."]}, "run_times": {"this_property": ["r²SCAN+SOC single point with band energies (5 atoms, 147 k-points, with a search for the band edges over many further k-points): 9 s on 16 vCPUs (Intel Xeon)."]}}